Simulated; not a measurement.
{"formula": "Ag3PO4", "space_group": "P-43n", "property": "core-level shift in X-ray photoemission", "of": {"line": "Ag 3d", "reference": "silver, in space group 225"}, "method": {"name": "r²SCAN without spin–orbit coupling, with a core electron taken out of one atom in a supercell of 32 atoms, and the valence electrons relaxed (ΔSCF). Our own script subtracts the reference crystal's result", "program": "VASP 6.6.1, with our DFT code and pydefect 0.10.1 for a charged supercell's images", "known_error": "In our tests on 16 lines of oxides with a gap, 11 shifts were 0.4 to 1.5 eV above the measured ones, by 1.1 on average, and the others, which were Ti's and those of the narrow-gap Bi₂O₂Se, were up to 0.8 below them."}, "notes": ["The hole leaves the supercell charged. The screening part includes a correction of +0.67 eV for its periodic images, with the electrons' permittivity of 4.1 that our DFT code gives in r²SCAN.", "Counted from the valence band's top, as the known error's measurements of such crystals are too, a shift tells as much of that top as of the atom's charge. Counted from the Fermi level, as most spectra are, the line would lie higher by up to that top's real distance from the conduction band. The top is r²SCAN's, whose error differs between kinds of state, so a small shift between two crystals with unlike tops may be the functional's.", "A positive shift is a higher binding energy than the reference's. The initial-state part is from the level's depth in the ground state, and the screening part is positive where the hole is screened less well than in the reference. Satellites, vibrations and surfaces are left out.", "The level's depth is from the crystal's own cell, and the screening part from two runs of the supercell with the same settings, with the hole and without. There the hole's atom is a species of its own, and the others may have softer PAW files.", "The reference was calculated at its measured structure.", "The remaining notes are on the crystal's structure and ground state.", "A real form can lie above another if it is made at high pressure or temperature. DFT can also misrank two forms, as r²SCAN puts rutile above anatase, and hcp Co above bcc.", "r²SCAN puts Cu's and Ag's filled d levels too high, so such a compound's gap is typically 0.8 to 1.5 eV too narrow, and can close."], "caution": "The crystal's structure or ground state is in some doubt; see the notes after the results.", "structure": {"cell": {"a": 6.019}, "sites": [["Ag", "6c", 0.25, 0.5, 0], ["P", "2a", 0, 0, 0], ["O", "8e", 0.1488, 0.1488, 0.1488]], "relaxed_in": "r²SCAN", "starting_structure": "a measured one from the Crystallography Open Database"}, "values": {"binding_energy_from_the_valence_band_top_eV": 367.29, "binding_energy_shift_eV": -1.01, "initial_state_part_eV": -2.62, "screening_part_eV": 1.61, "counted_from": "the valence band's top", "reference_counted_from": "the Fermi level"}, "ground_state": {"method": "r²SCAN", "program": "our DFT code", "energy_above_hull_meV_per_atom": 12, "magnetic_order": "none"}, "notes_on_the_results": {"notes": ["The remaining notes are on the crystal's structure and ground state.", "The crystal lies 12 meV per atom above another structure of this formula, one built by analogy with a form of Ag₃VO₄, in space group C2/c."]}, "run_times": {"this_property": ["Our DFT code, r²SCAN DFPT permittivity and Born charges with their ground state (16 atoms, 128 k-points, 128-point k-mesh for the field's response in a reduced basis): 66 s on 16 vCPUs (AMD EPYC).", "pydefect, image-charge correction: 2 s on 4 vCPUs (AMD EPYC).", "Its runs, timed or not, include those on its reference."]}}